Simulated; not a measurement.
{"formula": "CsLiZrS3", "space_group": "Cmcm", "property": "refractive index and optical absorption", "method": {"name": "r²SCAN by independent particles, moved to HSE06's gap, without excitons, local fields, phonons or spin–orbit coupling", "program": "dft", "known_error": "In our tests on 54 crystals with direct gaps over 1.2 eV, it missed the refractive index measured below the gap by 3% on average, while Abbe numbers were about a quarter too high, and absorption near the edge was often only half the measured."}, "notes": ["The onsets share the error of HSE06's gap. In our tests on 150 semiconductors to which it gave 1 to 4 eV, HSE06 missed the measured gap by 0.3 eV on average, and was up to about 1 eV too narrow in ionic ones.", "The remaining notes are on the crystal's structure and ground state.", "The gap in r²SCAN is typically 20 to 30% too narrow, by our tests."], "structure": {"cell": {"a": 3.846, "b": 15.249, "c": 10.089}, "sites": [["Cs", "4c", 0, 0.2626, 0.25], ["Li", "4c", 0, 0.5418, 0.25], ["Zr", "4a", 0, 0, 0], ["S", "4c", 0, 0.9555, 0.25], ["S", "8f", 0, 0.3891, 0.5433]], "relaxed_in": "r²SCAN", "starting_structure": "a calculated one, made by putting other elements into a structure from the Materials Project or the Crystallography Open Database and relaxing it with the learned potential PET-OMat"}, "values": {"refractive_index_at_long_wavelengths": 2.38, "electronic_permittivity": 5.68, "refractive_index_at_589_nm": 2.64, "refractive_index_at_589_nm_by_polarisation": {"along a": 2.81, "along b": 2.37, "along c": 2.72}, "birefringence_at_long_wavelengths": 0.252, "birefringence_at_589_nm": 0.444, "abbe_number": null, "onset_of_direct_absorption_at_1_per_μm_eV": 2.47, "onset_above_band_gap_eV": 0.28, "onset_of_direct_absorption_at_10_per_μm_eV": 2.84, "direct_absorption_at_589_nm_per_μm": 0, "efficiency_of_an_ideal_solar_cell_0.5_μm_thick_by_direct_absorption_percent": 11.2}, "ground_state": {"method": "r²SCAN", "program": "dft", "energy_above_hull_meV_per_atom": 7, "magnetic_order": "none"}, "notes_on_the_results": {"notes": ["Every transition is moved up by 0.54 eV, which makes the least direct gap 2.47 eV, as in HSE06. The band gap in HSE06 is 2.19 eV, and without phonons nothing is absorbed between the two.", "The transition across r²SCAN's least direct gap, at Γ, is allowed: its Kane energy 2|p|²/m is 1.05 eV, as a mean over polarisations (3.1 along a, 0.00 along b and 0.00 along c).", "Some polarisation reaches 1 per μm at 2.47 eV, and at 2.77 eV all of them do, a spread of 0.30 eV. By axis, it is first reached at 2.47 eV along a, 2.77 eV along b and 2.63 eV along c.", "Up to 9 eV, the mean ε₂, smoothed by 0.1 eV, has peaks of 4.8 at 3.2 eV, 8.0 at 4.1 eV, 5.9 at 6.0 eV and 5.1 at 7.6 eV.", "The mean index rises by 0.3435 from 656 to 486 nm, for an Abbe number of 4.8, which doesn't count, since the crystal absorbs at or near those wavelengths.", "Sunlight (AM1.5G) offers 10.8 mA/cm² above the band gap of 2.19 eV, of which a film 500 nm thick on a mirror, with no reflection at its front, absorbs 6.5 by direct transitions. With only the radiative loss of a perfect absorber with that gap, a film's efficiency would be 11.2%."]}, "run_times": {"this_property": ["HSE06 single point with band energies (12 atoms, 48 k-points, bands at 5 k-points): 18 s on 16 vCPUs (AMD EPYC).", "r²SCAN single point with independent-particle optics (12 atoms, 81 k-points, 107 bands, k·p interpolation between the k-points): 40 s on 4 vCPUs (AMD EPYC).", "r²SCAN single point with independent-particle optics (12 atoms, 81 k-points, 1 k-point for the optics, 32 empty bands): 21 s on 4 vCPUs (Intel Xeon).", "Together these used 8.9 vCPU-minutes."]}}